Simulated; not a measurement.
{"formula": "CeCl6F2", "space_group": "P-1", "property": "spin–orbit splittings at the band edges", "method": {"name": "r²SCAN with spin–orbit coupling", "program": "dft", "known_error": "In our tests on 11 semiconductors with no atom heavier than tellurium, r²SCAN's split-off energies were typically 5% under the measured ones (in Carrier and Wei, arXiv:cond-mat/0403409), while its gaps are usually too narrow, and its spin splittings have had only one test against measurement (Sakano et al., arXiv:1205.3005)."}, "notes": ["The bands, and so the gap, were made self-consistent with spin–orbit coupling, with no atom moved.", "The crystal has an inversion, which with time reversal keeps every level twofold, so no band's spins are split."], "caution": "The crystal's structure or ground state is in some doubt; see the notes after the results.", "structure": {"cell": {"a": 3.776, "b": 7.324, "c": 8.16, "alpha": 77.84, "beta": 77.52, "gamma": 84.43}, "sites": [["Ce", "1a", 0, 0, 0], ["Cl", "2i", 0.069, 0.3646, 0.5428], ["Cl", "2i", 0.0797, 0.6095, 0.8995], ["Cl", "2i", 0.2057, 0.9568, 0.6867], ["F", "2i", 0.4827, 0.8354, 0.0843]], "relaxed_in": "r²SCAN+rVV10", "starting_structure": "a calculated one from the Alexandria database"}, "values": {"r²SCAN_gap_without_the_coupling_eV": 0.42, "r²SCAN_gap_with_the_coupling_eV": 0.31, "valence_top_at": "Γ", "conduction_bottom_at": "Γ", "valence_spin_splitting_meV": 0, "valence_spin_splitting_coefficient_α_eV_Å": 0, "conduction_spin_splitting_meV": 0, "conduction_spin_splitting_coefficient_α_eV_Å": 0}, "ground_state": {"method": "r²SCAN+rVV10", "program": "dft", "energy_above_hull_meV_per_atom": 75, "magnetic_order": "none"}, "notes_on_the_results": {"notes": ["Without the coupling, neither edge is a threefold level that lies clear of the other bands, so no split-off energy is given.", "The remaining notes are on the crystal's structure and ground state.", "In r²SCAN+rVV10, a gap as narrow as this crystal's is often half the real one, or less."]}, "run_times": {"this_property": ["r²SCAN single point (9 atoms, 54 k-points): 12 s on 4 vCPUs (Intel Xeon).", "r²SCAN single point (9 atoms, 210 k-points): 5 s on 16 vCPUs (AMD EPYC).", "r²SCAN single point with band energies (9 atoms, 120 k-points, bands at 349 k-points): 16 s on 16 vCPUs (Intel Xeon).", "r²SCAN single point with band energies (9 atoms, 120 k-points, bands at 8 k-points): 9 s on 4 vCPUs (AMD EPYC).", "r²SCAN+SOC single point with band energies (9 atoms, 84 k-points, with a search for the band edges over many further k-points): 21 s on 16 vCPUs (Intel Xeon).", "Together these used 13 vCPU-minutes."]}}